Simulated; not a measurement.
{"formula": "NdZnIn", "space_group": "P6_3/mmc", "property": "optical response and colour of a metal", "method": {"name": "r²SCAN", "program": "our DFT code", "known_error": "In our tests on 21 metals, its reflectance near 633 nm missed the measured one by 4 percentage points in the median, but by 19 to 28 in copper, TiN and AuAl₂, and in an earlier test by 38 in VN."}, "notes": ["The spectrum is that of independent particles, without local fields or spin–orbit coupling. The free electrons' damping isn't calculated, but taken as 0.1 eV. The transitions between bands are smeared by 0.1 eV, and their lifetimes, which would smooth peaks and dips, are left out.", "A reflectance is a flat surface's at normal incidence, and the colour is that of its mirror reflection in daylight. They and ε are means over polarisations. The film is free-standing and has that mean ε, and the sunlight is AM1.5G. The sphere is far smaller than the wavelength, and a value for a range is a mean over photon energy. The dip is the lowest clear local minimum from 390 to 750 nm, and its place is only rough.", "The 4f electrons of Nd are held in the core, so every transition from or to them is missing.", "The lowest plasmon is taken as the first energy at which ε₁ rises through zero with an ε₂ under 2, or under 5 if that zero is sharp. The strongest peak of energy loss can lie far higher. Over 8 eV ε₁ often grazes zero, so the plasmon can be many eV wide, and another zero could have counted. Its energy hasn't been tested against measurement.", "The remaining notes are on the crystal's structure and ground state.", "Nd is calculated as trivalent, with its 4f electrons held in the core, so their moment and levels are left out. Its PAW file is pslibrary's, regenerated with an added f projector that was set by agreement with VASP."], "caution": "The crystal's structure or ground state is in some doubt; see the notes after the results.", "structure": {"cell": {"a": 4.679, "c": 7.74}, "sites": [["Nd", "2a", 0, 0, 0], ["Zn", "2c", "1/3", "2/3", 0.25], ["In", "2d", "1/3", "2/3", 0.75]], "relaxed_in": "r²SCAN", "starting_structure": "a calculated one from the Materials Project"}, "values": {"unscreened_plasma_energy_of_free_electrons_eV": 3.27, "least_unscreened_plasma_energy_over_polarisations_eV": 2.1, "polarisation_of_plasmon_and_onset": "across c", "lowest_plasmon_eV": 12.08, "interband_onset_eV": null, "reflectance_percent": {"450 nm": 41, "550 nm": 44, "633 nm": 43, "650 nm": 44}, "permittivity_at_633_nm": {"ε1": 1.8, "ε2": 13}, "dip_in_reflectance": {"wavelength_nm": 480, "reflectance_percent": 39}, "interband_ε2": {"0.5 eV": 89, "0.75 eV": 22, "1 eV": 20, "1.25 eV": 26, "1.5 eV": 19, "2 eV": 12, "3 eV": 14, "5 eV": 7.7}, "colour_CIELAB": {"L*": 71, "a*": 0, "b*": 2, "C*": 2}, "sunlight_absorbed_by_an_opaque_piece_percent": 48, "daylight_through_a_10_nm_film_percent": 35, "width_of_hyperbolic_range_eV": 0.01, "absorption_of_a_small_sphere_in_water_um2_per_um3": {"400 to 700 nm": 16, "700 to 1350 nm": 7.1}, "mean_interband_ε2_from_800_to_2500_nm": 28}, "ground_state": {"method": "r²SCAN", "program": "our DFT code", "energy_above_hull_meV_per_atom": 0, "magnetic_order_without_4f_moments": "none"}, "notes_on_the_results": {"notes": ["The free electrons' plasma energy is 3.27 eV (3.7 across c and 2.1 along c). The plasmon is given for light polarised across c, where the crystal conducts best. That polarisation's ε₁ first rises through zero at 0.85 eV, but with an ε₂ of 14 that is too damped to count as a plasmon. The lowest zero that is sharp, or has little loss, is the plasmon at 12.08 eV.", "Up to 8 eV, the mean ε₂ of the transitions between bands has local peaks of 26 at 1.2 eV and 16 at 3.8 eV. For light polarised across c, the ε₂ of the transitions between bands is already over 1 at 0.3 eV, the lowest energy that is looked at, so no onset is given. A clear window, in which it stays under 1 just above the plasmon, is looked for only where the plasmon lies under 5 eV.", "At 633 nm, by axis, ε is 2.9 + 11i across c and −0.61 + 16i along c. Depending on the polarisation, it reflects 39% across c and 51% along c, a contrast of 12 points.", "Between 0.5 and 5 eV, a small sphere of it in water absorbs with its most prominent peak at 2.44 eV, where its cross-section for each volume is 18 μm² per μm³ and ε is −0.72 + 9.3i for the polarisation that absorbs most. By 5 eV that cross-section has risen further, to 62. The sphere's plasmon needs ε₁ near −3.5 and a small ε₂.", "From 3.04 eV to 3.91 eV, ε₁ is negative for one polarisation and positive for another, and that is the widest of several such stretches. But to count as hyperbolic it has to be larger in size than ε₂ in both, and no such range is 0.05 eV wide. Within that stretch it comes nearest at 3.70 eV, where ε is 4.1 + 17i across c and −3.3 + 13i along c.", "The remaining notes are on the crystal's structure and ground state.", "Learned potentials relaxed some other structures of this formula and put them higher, and DFT didn't calculate them, so one may still be lower."]}, "run_times": {"this_property": ["Our DFT code, r²SCAN single point with independent-particle optics (6 atoms, 486 k-points, 52 empty bands): 8.8 min on 4 vCPUs (AMD EPYC)."]}}